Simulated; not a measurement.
{"formula": "La5MnOs3O16", "space_group": "P-1", "property": "band gap", "method": {"name": "HSE06, without phonons or spin–orbit coupling", "program": "dft", "known_error": "In our tests on 44 magnetic insulators of 3d metals, HSE06 missed the measured gap, mostly an edge of absorption, by 0.7 eV on average, and was usually too wide."}, "notes": ["Whether the gap is direct is judged in the zone of the magnetic cell, which is twice as large as the crystal's primitive cell and folds its bands.", "Spin–orbit coupling, which is left out, may change this gap.", "An atomic sphere holds only a third to three quarters of a 4d or 5d ion's spin.", "The remaining notes are on the crystal's structure and ground state.", "The magnetic orders were compared without spin–orbit coupling, which is strong on Os, and can change which is lowest.", "r²SCAN+U can choose the wrong magnetic order, or give one to a crystal that really has none."], "caution": "Some of these results are doubtful; see the notes after them.", "structure": {"cell": {"a": 5.665, "b": 5.672, "c": 10.17, "alpha": 93.97, "beta": 93.65, "gamma": 90.82}, "sites": [["La", "1a", 0, 0, 0], ["La", "2i", 0.0312, 0.5043, 0.7078], ["La", "2i", 0.4911, 0.972, 0.296], ["Mn", "1h", 0.5, 0.5, 0.5], ["Os", "1b", 0, 0, 0.5], ["Os", "2i", 0.4476, 0.4462, 0.1074], ["O", "2i", 0.0771, 0.0763, 0.6877], ["O", "2i", 0.1782, 0.2912, 0.4665], ["O", "2i", 0.2137, 0.6897, 0.1309], ["O", "2i", 0.2303, 0.2234, 0.1751], ["O", "2i", 0.2962, 0.8179, 0.4953], ["O", "2i", 0.3014, 0.779, 0.8688], ["O", "2i", 0.3165, 0.3087, 0.9317], ["O", "2i", 0.4607, 0.4604, 0.7032]], "relaxed_in": "r²SCAN+U (U = 1.7 eV on Mn)", "starting_structure": "a calculated one from the Materials Project"}, "values": {"band_gap_eV": 1.78, "gap_type": "indirect", "least_direct_gap_eV": 2.06, "band_gap_with_spin_orbit_eV": null, "sizes_of_the_largest_moments_within_atomic_spheres_μB": {"Mn": 4.15, "Os": 1.37, "O": 0.15}}, "ground_state": {"method": "r²SCAN+U", "program": "dft", "energy_above_hull_meV_per_atom": 0, "band_gap_eV": 0.87, "band_gap_with_spin_orbit_eV": 0.77, "magnetic_order": "antiferromagnetic"}, "notes_on_the_results": {"notes": ["HSE06 can hold up moments and open a false gap in a compound of a 4d or 5d metal that is really a metal, as many ruthenates and molybdates are.", "HSE06 with spin–orbit coupling isn't set up here for magnets. The change that the coupling makes in r²SCAN+U would leave a gap of 1.68 eV, but what it does to this partly filled shell there needn't hold in HSE06.", "The remaining notes are on the crystal's structure and ground state.", "The ground state's band edges weren't searched for again with spin–orbit coupling, so its gap with that may be too wide."]}, "run_times": {"this_property": ["HSE06 single point with band energies (50 atoms, 12 k-points, bands at 7 k-points, spin-polarised): 2.8 min on 32 vCPUs (AMD EPYC)."]}}